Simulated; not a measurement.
{"formula": "ScCu4Sn", "space_group": "F-43m", "property": "surface energy and work function", "of": {"face": "(1 0 0)", "terminations": ["Sc, with 2 Cu at 0.88 Å beneath it as cut", "2 Cu, with Sn at 0.88 Å beneath it as cut"]}, "method": {"name": "r²SCAN on a slab", "program": "dft", "known_error": "In our r²SCAN tests, work functions were 0.2 eV too low on average and up to 0.7 (37 faces of 16 crystals), and five elements' mean surface energies within 21% of measurement; compounds' are untested."}, "notes": ["The surface stress is rough: in our test on one face of a metal, it went from 0.8 to 1.9 N/m with the mesh and the thickness.", "The cut breaks 24.2 Sc–Cu (2.92 Å), 16.1 Cu–Cu (2.50 Å), 16.1 Cu–Sn (2.92 Å) and 8.1 Sc–Sn (3.05 Å) bonds per nm², for the two new faces together.", "The slab's two sides differ, so its energy and stress are their means, and any pair of numbers is in the order of the terminations.", "The slab is bare and stoichiometric. A learned potential (PET-OMat) chose its cut and starting positions, from which r²SCAN relaxed it, with its middle held. A reconstruction may have been missed, and no other thickness was tried.", "The values leave out spin–orbit coupling."], "structure": {"cell": {"a": 7.041}, "sites": [["Sc", "4a", 0, 0, 0], ["Cu", "16e", 0.6255, 0.6255, 0.6255], ["Sn", "4c", 0.25, 0.25, 0.25]], "relaxed_in": "r²SCAN", "starting_structure": "a calculated one from the Materials Project", "slab": {"atoms": 24, "thickness_A": 14.1, "surface_cell": {"a": 4.98, "b": 4.98, "gamma": 90.0}}}, "values": {"mean_surface_energy_J_per_m2": 1.29, "work_function_eV": [3.29, 3.71], "mean_tensile_surface_stress_averaged_over_directions_N_per_m": 1.9, "outer_atoms_move_out_from_slab_middle_A": [{"Sc": -0.18}, {"Cu": -0.19}]}, "ground_state": {"method": "r²SCAN", "program": "dft", "energy_above_hull_meV_per_atom": 98, "magnetic_order": "none"}, "notes_on_the_results": {"notes": ["Another cut of this face gives 1.27 J/m²."]}, "run_times": {"this_property": ["The learned potential PET-OMat, first guess at the structure, which DFT may not use (6 atoms): 7 s on 4 vCPUs (AMD EPYC).", "The learned potential PET-OMat, screening and relaxations of candidate slabs, 3 runs (at most 112 atoms): from 35 s (1 face) to 2.6 min (7 faces) on 16 vCPUs, summing to 3.9 min.", "r²SCAN relaxation in a fixed cell (24 atoms, 64 k-points, cell with vacuum, 5 steps): 89 s on 4 vCPUs (Intel Xeon Platinum 8488C).", "r²SCAN relaxation in a fixed cell, 4 runs (cell with vacuum): from 51 s (24 atoms, 64 k-points, 4 steps) to 99 s (30 atoms, 48 k-points, 5 steps) on 16 vCPUs (Intel Xeon), summing to 5.5 min.", "r²SCAN single point, 5 runs: from 86 s (6 atoms, 1,936 k-points) to 4.2 min (12 atoms, 1,216 k-points) on 4 vCPUs (Intel Xeon), summing to 11 min.", "r²SCAN single point, 4 runs (cell with vacuum): from 31 s (24 atoms, 121 k-points) to 1.9 min (30 atoms, 88 k-points) on 16 vCPUs (Intel Xeon), summing to 5.3 min.", "Together these used 4.8 vCPU-hours.", "These runs were for 5 cuts of its faces together."]}}